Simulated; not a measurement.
{"kind": "a ferroelectric domain wall's energy and its barrier to moving", "material": "AlN", "phase": "wurtzite (P6₃mc), whose non-polar parent has flat hexagonal layers. That phase is assumed, and needn't be the stable one, nor switch in practice", "condition": "a bulk crystal strained across its polar axis, by −2% in both directions, with c relaxed, as in a film", "wall": "180° wall on (21-30), an IDB* with a kink every 2½ cells, whose step moves those kinks", "method": "Plane-wave PAW DFT at 0 K, with no applied field and no zero-point energy, in our DFT code, whose builds are named with the runs below. The main method is r²SCAN+rVV10, on whose forces the structures were relaxed. The periodic cell has 108 sites and two walls, and is 27 Å long. Its first two vectors are the single domain's, and its third was free, under that domain's own stress, so that the energies are enthalpies. The two domains were joined at a plane and relaxed, from 3 starts. The learned potential PET-MAD then relaxed 15 shaken or shifted copies of one wall, and found no other low form that passed our tests. The step is a climbing elastic band of 7 images, on which one wall moves by 1.00 Å to its next like place, everywhere at once. PET-MAD relaxed 4 starting paths, and DFT 2 of them, with steps that the potential proposed. All that was done again in r²SCAN and PBEsol, each from its own relaxed crystal. The values in LDA and HSE06 are single points on the main method's structures, stretched to each one's own lattice, which tend to agree better than separate relaxations would. Our DFT code's energies are on a 4×3×1 k-mesh through Γ, where the relaxations had it shifted, at a cutoff of 540 eV (510 in HSE06). Its search for lower electronic states was on for each of those points, which were closed shells, without spin. A real wall moves far more easily, by small nuclei and with the help of heat.", "numerical_checks": "In a few early wurtzites and PbTiO₃, VASP's wall energies and barriers on the same structures lay within 3% of these. In 19 walls a search three times as wide changed no energy by over 0.1%, and lowered no barrier by over 3.4 mJ/m² (7%). In short cells of 17 wurtzites and PbTiO₃ the RPA's wall energies lay 3 to 14% over r²SCAN's, and its barriers within 9%. In AgI, CuI and CuBr its energies were 25 to 290% higher, and its barriers up to 41%. In nine fluorites its energies lay within 3%, but for the Pbca wall's, which were about 10 mJ/m² (35 to 71%) lower, and its barriers were up to 54% higher. In longer cells GaN's values moved by under 1%, and the energy and barrier of PbTiO₃'s 90° wall by 1.5 and 11%.", "series": ["The 180° wall on (21-30), an IDB* with a kink every 2½ cells, whose step moves those kinks, in bulk AlN that is strained across its polar axis, changing the biaxial strain"], "lab_check": "No measured barrier or binding energy was found, nor any directly measured wall energy, so those are unchecked. The main method met five of six marks on walls' structure and gap, which were set beforehand. At GaN's (10-10) wall one domain's Ga layers lie 7.5 pm along c from the other's N layers, against a measured 8 ± 1 (7% less), and the wall expands by 4.7 pm, against 0 ± 4, which is the miss (1.7% of the planes' spacing; Labat et al., doi:10.1021/acsnano.5b03857). That plane is lower than (11-20), as is seen. The gap there is unchanged within 0.4%, where luminescence suggests a fall of 0.55% (arXiv:1607.04036). That met its mark only barely, so small changes of a gap shouldn't be trusted. In GaN with 31% Sc, the steps between facing columns are 2% larger for the metals, and 15% smaller for N, than those imaged in a film that its authors modelled at that share (arXiv:2312.08645).", "wall_energy_mJ_per_m2": {"r²SCAN+rVV10": 321.7, "r²SCAN": 305.5, "PBEsol": 318.4, "LDA": 335.2, "HSE06": 310.9}, "barrier_to_one_step_mJ_per_m2": {"r²SCAN+rVV10": 247.4, "r²SCAN": 246.4, "PBEsol": 228.1, "LDA": 241.1, "HSE06": 244.2}, "agreement": "The methods agree on the sign of the wall's energy, and span 9% of the largest value. The methods agree on the sign of the barrier, and span 8% of the largest value.", "frame": "The wall lies in the xy plane, with the domain A above it and B below, and a step moves it upwards, so that B grows. From the non-polar parent, A's cations are shifted against its anions towards +x, and B's towards −x, and at a 90° wall both towards +z as well. A row is a line of atoms along x.", "in_r²SCAN+rVV10": {"single_domain": {"lattice_Å": {"a": 3.042, "c": 5.026}, "tensile_stress_GPa": {"a": -10.6, "c": 0.0}, "change_of_polarisation_as_the_wall_passes_by_Berry_phases_µC_per_cm2": 289.3}, "expansion_across_the_wall_pm": 3, "offset_of_A's_cation_lattice_from_B's_along_x_and_y_pm": [72, 0], "rows_across_the_wall": {"columns": "element, height above the wall (Å), shift along x (Å) from the middle of its three anions in the basal plane and the two along c", "rows": ["Al -6.3 -0.622", "Al -5.6 -0.622", "Al -5.3 -0.622", "Al -4.6 -0.620", "Al -4.3 -0.625", "Al -3.7 -0.623", "Al -3.3 -0.625", "Al -2.7 -0.626", "Al -2.3 -0.629", "Al -1.7 -0.629", "Al -1.3 -0.508", "Al -0.7 -0.510", "Al -0.3 -0.511", "Al 0.3 0.511", "Al 0.7 0.510", "Al 1.3 0.508", "Al 1.7 0.629", "Al 2.3 0.629", "Al 2.7 0.626", "Al 3.3 0.625", "Al 3.7 0.623", "Al 4.3 0.625", "Al 4.6 0.620", "Al 5.3 0.622", "Al 5.6 0.622", "Al 6.3 0.622", "Al 6.6 0.622"]}, "bonds_and_charges": {"about": "An ion's neighbours are the counter-ions within 1.27 times the mean of its three shortest bonds.", "in_a_domain": {"Al": {"ions_by_number_of_neighbours": {"4": 2}, "shortest_mean_longest_bond_Å": [1.863, 1.87, 1.891], "least_and_most_Bader_charge": [2.5, 2.5]}, "N": {"least_and_most_Bader_charge": [-2.5, -2.5]}}, "within_2.9_Å_of_the_wall": {"Al": {"ions_by_number_of_neighbours": {"4": 12}, "shortest_mean_longest_bond_Å": [1.828, 1.861, 1.91], "least_and_most_Bader_charge": [2.5, 2.51]}, "N": {"least_and_most_Bader_charge": [-2.51, -2.5]}}, "the_same_at_the_top_of_the_step": {"Al": {"ions_by_number_of_neighbours": {"3": 1, "4": 10}, "shortest_mean_longest_bond_Å": [1.811, 1.858, 1.953], "least_and_most_Bader_charge": [2.49, 2.51]}, "N": {"least_and_most_Bader_charge": [-2.52, -2.48]}}}, "step": {"wall's_area_in_the_cell_Å2": 40.4, "images'_energies_meV": [0, 311, 625, 493, 625, 358, 13, 3, 0], "share_of_the_step's_dipole_by_formal_charges": [0.0, 0.14, 0.32, 0.5, 0.68, 0.84, 0.98, 1.0, 1.0], "furthest_move": "Al, by 0.71 Å", "order": "The cell's 2 moving rows go one after another.", "field_that_would_tilt_every_image_below_the_start_to_first_order_MV_per_cm": 31.0}}, "in_r²SCAN": {"lattice_Å": {"a": 3.045, "c": 5.031}, "tensile_stress_GPa": {"a": -10.6, "c": 0.0}, "change_of_polarisation_as_the_wall_passes_by_Berry_phases_µC_per_cm2": 288.5}, "in_PBEsol": {"lattice_Å": {"a": 3.051, "c": 5.04}, "tensile_stress_GPa": {"a": -9.8, "c": 0.0}, "change_of_polarisation_as_the_wall_passes_by_Berry_phases_µC_per_cm2": 287.4}, "band_edges": {"about": "On the k-mesh, with the potentials lined up in the middles of the domains.", "r²SCAN+rVV10": {"gap_of_a_single_domain_eV": 5.264, "gap_of_the_cell_with_walls_eV": 5.179, "shifts_of_its_valence_and_conduction_edges_eV": [0.07, -0.02]}, "HSE06": {"gap_of_a_single_domain_eV": 6.022, "gap_of_the_cell_with_walls_eV": 5.924, "shifts_of_its_valence_and_conduction_edges_eV": [0.08, -0.02]}}, "structure_in_r²SCAN+rVV10": {"about": "The atoms within 5.5 Å of the plane where the domains were joined, in Å.", "cell": [[5.026, 0.0, 0.0], [0.0, 8.047, 0.0], [0.0, 2.87, 26.946]], "atoms": ["Al 2.071 4.599 -5.327", "N 0.180 4.599 -5.327", "Al -0.440 0.000 -4.658", "N 2.693 0.001 -4.659", "Al 2.070 1.726 -4.333", "N 0.180 1.726 -4.331", "Al -0.442 5.173 -3.668", "N 2.693 5.171 -3.667", "Al 2.069 6.894 -3.336", "N 0.179 6.896 -3.331", "Al -0.445 2.298 -2.667", "N 2.699 2.303 -2.674", "Al 2.067 4.020 -2.336", "N 0.185 4.018 -2.341", "Al -0.448 7.478 -1.666", "N 2.702 7.472 -1.674", "Al 2.081 1.137 -1.382", "N 0.171 1.139 -1.375", "Al -0.435 4.628 -0.707", "N 2.688 4.616 -0.704", "Al 2.078 6.309 -0.375", "N 0.176 6.319 -0.371", "Al 0.273 1.738 0.377", "N 2.175 1.728 0.372", "Al 2.786 3.419 0.707", "N -0.337 3.431 0.705", "Al 0.271 6.910 1.384", "N 2.180 6.908 1.376", "Al 2.799 0.569 1.667", "N -0.351 0.575 1.676", "Al 0.285 4.027 2.337", "N 2.166 4.029 2.342", "Al 2.796 5.749 2.669", "N -0.348 5.743 2.675", "Al 0.282 1.153 3.338", "N 2.172 1.151 3.333", "Al 2.793 2.874 3.668", "N -0.341 2.876 3.667", "Al 0.282 6.321 4.335", "N 2.171 6.321 4.333", "Al 2.792 8.047 4.660", "N -0.341 8.046 4.660", "Al 0.280 3.448 5.327", "N 2.171 3.449 5.327"]}, "run_times": ["r²SCAN+rVV10 relaxation of the unit cell in our DFT code, with starts or steps proposed by the learned potential PET-MAD, and its Berry phases, 2 runs (4 atoms): 26 to 32 s each on 8 vCPUs (AMD EPYC).", "r²SCAN+rVV10 relaxations and elastic bands of a clean wall in our DFT code, with starts or steps proposed by the learned potential PET-MAD (108 atoms): 1,051 s on 8 vCPUs (AMD EPYC).", "r²SCAN+rVV10 single points in our DFT code, with a search for lower electronic states (108 atoms): 88 s on 8 vCPUs (AMD EPYC).", "LDA relaxation of the unit cell in our DFT code, with starts or steps proposed by the learned potential PET-MAD, and its Berry phases, 2 runs (4 atoms): 17 to 25 s each on 8 vCPUs (AMD EPYC).", "LDA single points in our DFT code, with a search for lower electronic states (108 atoms): 68 s on 8 vCPUs (AMD EPYC).", "HSE06 relaxation of the unit cell in our DFT code, with starts or steps proposed by the learned potential PET-MAD, 2 runs (4 atoms): 19 to 24 s each on 8 vCPUs (AMD EPYC).", "HSE06 single points in our DFT code, with a search for lower electronic states (108 atoms): 38 s on one H200.", "r²SCAN relaxation of the unit cell in our DFT code, with starts or steps proposed by the learned potential PET-MAD, and its Berry phases, 2 runs (4 atoms): 22 to 27 s each on 8 vCPUs (AMD EPYC).", "r²SCAN relaxations and elastic bands of a clean wall in our DFT code, with starts or steps proposed by the learned potential PET-MAD (108 atoms): 1,265 s on 8 vCPUs (AMD EPYC).", "r²SCAN single points in our DFT code, with a search for lower electronic states (108 atoms): 84 s on 8 vCPUs (AMD EPYC).", "PBEsol relaxation of the unit cell in our DFT code, with starts or steps proposed by the learned potential PET-MAD, and its Berry phases, 2 runs (4 atoms): 20 to 27 s each on 8 vCPUs (AMD EPYC).", "PBEsol relaxations and elastic bands of a clean wall in our DFT code, with starts or steps proposed by the learned potential PET-MAD (108 atoms): 1,036 s on 8 vCPUs (AMD EPYC).", "PBEsol single points in our DFT code, with a search for lower electronic states (108 atoms): 70 s on 8 vCPUs (AMD EPYC)."]}